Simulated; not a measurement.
{"formula": "Ti3Nb2Rh2", "space_group": "I4/mmm", "property": "plasma frequency and Fermi velocity", "method": {"name": "r²SCAN", "program": "The DFT code and BoltzTraP2 26.3.1", "known_error": "In our tests on 28 metals, its plasma frequencies missed the measured ones by 13% in the median and were mostly too high, most of all in the magnets Fe and FeSn, at 1.7 and 2.6 times the measured."}, "notes": ["BoltzTraP2 interpolated the bands from 198 irreducible k-points. The sums over the Fermi surface are at 300 K, without spin–orbit coupling. The plasma frequency is Drude's, unscreened. All electrons are taken to have one mean free path λ, which isn't calculated. Correlations that make electrons heavier are left out."], "structure": {"cell": {"a": 3.155, "c": 22.313}, "sites": [["Ti", "2a", 0, 0, 0], ["Ti", "4e", 0, 0, 0.1379], ["Nb", "4e", 0, 0, 0.2871], ["Rh", "4e", 0, 0, 0.4338]], "relaxed_in": "r²SCAN", "starting_structure": "a calculated one from the Alexandria database"}, "values": {"plasma_frequency_eV": 4.02, "rms_fermi_velocity_1e5_m_per_s": 3.73, "resistivity_times_mean_free_path_1e-16_ohm_m2": 11.9, "lowest_plasma_frequency_eV": 2.18, "highest_plasma_frequency_eV": 4.68, "resistivity_times_mean_free_path_along_best_axis_1e-16_ohm_m2": 8.9, "resistivity_times_mean_free_path_along_worst_axis_1e-16_ohm_m2": 37.8}, "ground_state": {"method": "r²SCAN", "program": "dft", "energy_above_hull_meV_per_atom": 29, "magnetic_order": "none"}, "notes_on_the_results": {"notes": ["The plasma frequency is 4.68 eV in the ab plane and 2.18 along c, with a root mean square of 4.02. On their own k-mesh, these sums have 0.71 states per eV and atom at the Fermi level.", "The resistivity times λ is 8.90 × 10⁻¹⁶ Ω m² in the ab plane and 37.8 along c, with a harmonic mean of 11.9."]}, "run_times": {"this_property": ["r²SCAN single point with band energies, 2 runs (7 atoms, 400 k-points): 11 s (bands at 72 k-points) and 21 s (bands at 198 k-points) on 4 vCPUs (AMD EPYC).", "r²SCAN single point with band energies (7 atoms, 400 k-points, bands at 320 k-points): 14 s on 16 vCPUs (AMD EPYC).", "BoltzTraP2, band interpolation and Boltzmann transport, 2 runs (7 atoms, 7 bands): 5 s (72 irreducible k-points) and 5 s (198 irreducible k-points) on 4 vCPUs (AMD EPYC).", "Together these used 6.5 vCPU-minutes."]}}